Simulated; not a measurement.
{"formula": "V2O(PO4)", "space_group": "I4_1/amd", "property": "Raman spectrum", "method": {"name": "harmonic modes at Γ, from force constants by displacements in r²SCAN+U", "program": "The DFT code, with our own scripts for the modes and their symmetries", "known_error": "In our tests on 8 metals, half of 23 measured Raman lines were met within 2.1%, but three were 13 to 15% off; none of those crystals had an imaginary mode at Γ."}, "notes": ["Only a few kinds of bond are examined in naming a mode's motion, so it may also stretch others.", "The lines' areas aren't calculated.", "Scattering by magnons is left out.", "The k-points can move a metal's low modes far: in our tests a denser mesh raised one by half in one metal, and made a large imaginary one real in another.", "The remaining notes are on the crystal's structure and ground state.", "r²SCAN+U can choose the wrong magnetic order, or give one to a crystal that really has none."], "caution": "Some of these results are doubtful; see the notes after them.", "values": {"lines_allowed_by_symmetry": 12, "strongest_line_cm-1": null, "strongest_line_percent_of_area": null, "strongest_line_efficiency_1e-9_per_cm_per_sr": null, "total_efficiency_1e-9_per_cm_per_sr": null, "lines": [{"frequency_cm-1": 96, "symmetry": "Eg", "kinetic_energy_and_motion": "O 99%; turns PO₄ groups"}, {"frequency_cm-1": 200, "symmetry": "B1g", "kinetic_energy_and_motion": "O 74%, P 26%; shifts PO₄ groups"}, {"frequency_cm-1": 245, "symmetry": "Eg", "kinetic_energy_and_motion": "O 82%, P 18%"}, {"frequency_cm-1": 338, "symmetry": "Eg", "kinetic_energy_and_motion": "O 85%"}, {"frequency_cm-1": 338, "symmetry": "A1g", "kinetic_energy_and_motion": "O 100%; bends PO₄ groups"}, {"frequency_cm-1": 509, "symmetry": "B2g", "kinetic_energy_and_motion": "O 100%; bends PO₄ groups"}, {"frequency_cm-1": 549, "symmetry": "B1g", "kinetic_energy_and_motion": "O 64%, P 36%; bends PO₄ groups"}, {"frequency_cm-1": 558, "symmetry": "B1g", "kinetic_energy_and_motion": "O 97%; stretches V–O"}, {"frequency_cm-1": 609, "symmetry": "Eg", "kinetic_energy_and_motion": "O 72%, P 28%; bends PO₄ groups"}, {"frequency_cm-1": 1037, "symmetry": "A1g", "kinetic_energy_and_motion": "O 100%; stretches P–O symmetrically"}, {"frequency_cm-1": 1045, "symmetry": "B1g", "kinetic_energy_and_motion": "O 64%, P 36%; stretches P–O antisymmetrically"}, {"frequency_cm-1": 1059, "symmetry": "Eg", "kinetic_energy_and_motion": "O 62%, P 38%; stretches P–O antisymmetrically"}], "optical_modes_by_where_symmetry_allows_them": {"Raman": "2A1g + 4B1g + B2g + 5Eg", "infrared": "5A2u + 7Eu", "neither Raman nor infrared": "2A1u + A2g + 2B1u + 4B2u"}}, "structure": {"origin_choice": 2, "cell": {"a": 5.402, "c": 12.374}, "sites": [["V", "8c", 0, 0, 0], ["P", "4b", 0, 0.25, 0.375], ["O", "4a", 0, 0.75, 0.125], ["O", "16h", 0, 0.0118, 0.3076]], "relaxed_in": "r²SCAN+U (U = 1 eV on V)", "starting_structure": "a calculated one from the Materials Project"}, "ground_state": {"method": "r²SCAN+U", "program": "dft", "energy_above_hull_meV_per_atom": 0, "magnetic_order": "ferromagnetic"}, "notes_on_the_results": {"notes": ["In r²SCAN+U the crystal has no gap, so any laser would be in resonance.", "An imaginary frequency means that in r²SCAN+U the crystal would distort along that vibration. Moving the atoms along the vibration at 140i cm⁻¹ would lower the space group to I4_1md.", "An imaginary mode, A2u at 140i cm⁻¹, isn't Raman-active, and so isn't among the lines.", "Its harmonic spectrum, by frozen waves, has a mode of 51i cm⁻¹ at Γ, so the crystal may distort at 0 K, and all of this is for the undistorted structure. r²SCAN can invent an imaginary mode in a magnetic metal: in our test it gave a stable ferromagnet (hcp Co) a large one, in two programs.", "The remaining notes are on the crystal's structure and ground state.", "The crystal comes out as a metal with its U, which suits insulators: a U favours moments, and an order of charges or orbitals that would open a gap can be missed."]}, "run_times": {"this_property": ["r²SCAN+U finite-difference Γ-point phonons with their ground state (16 atoms, 512 k-points, spin-polarised): 10 min on 16 vCPUs (AMD EPYC)."]}}